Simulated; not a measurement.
{"formula": "BaLaAuSe3", "space_group": "P2_1/m", "property": "Bader charges", "method": {"name": "r²SCAN+rVV10, with Bader's analysis of the density", "program": "our DFT code", "known_error": "In our tests on over 100 crystals, our DFT code's and VASP's mean charges of an element differed by 0.01 e in the median, and by about 0.3 e at most, in perchlorates, where our DFT code's match a calculation with all the electrons."}, "notes": ["Sites are numbered by element in the order of the structure's list, and are given only where an element's atoms differ by 0.05 e or more.", "A Bader charge is not an oxidation state: in a salt it's usually smaller, and in an alloy it also counts how the atoms share the space.", "Our own script averages the atoms' charges, and gives any maximum of the density on a bond between two like atoms of a non-metal or metalloid to those atoms.", "The values leave out spin–orbit coupling."], "caution": "The crystal's structure or ground state is in some doubt; see the notes after the results.", "values": {"mean_charges_e": {"Ba": 1.46, "La": 1.83, "Au": -0.14, "Se": -1.05}, "charges_of_unlike_sites_e": {"Se1": -1.1, "Se2": -1.3, "Se3": -0.74}, "mean_basin_volumes_Å3": {"Ba": 27.3, "La": 21.5, "Au": 23.3, "Se": 34.9}}, "structure": {"cell": {"a": 8.909, "b": 4.311, "c": 9.506, "beta": 103.89}, "sites": [["Ba", "2e", 0.1907, 0.25, 0.2395], ["La", "2e", 0.6766, 0.25, 0.1694], ["Au", "2e", 0.0975, 0.25, 0.5863], ["Se", "2e", 0.0977, 0.25, 0.8658], ["Se", "2e", 0.5629, 0.25, 0.8409], ["Se", "2e", 0.7598, 0.25, 0.4899]], "relaxed_in": "r²SCAN+rVV10", "starting_structure": "a calculated one from the Open Quantum Materials Database"}, "ground_state": {"method": "r²SCAN+rVV10", "program": "our DFT code", "energy_above_hull_meV_per_atom": 53, "magnetic_order": "none"}, "notes_on_the_results": {"notes": ["The remaining notes are on the crystal's structure and ground state.", "The crystal's relaxation moved far from the starting structure.", "Another structure of this formula, one built by analogy with a form of BaGdAuSe₃, in space group Cmcm, lies 44 meV per atom below the crystal.", "At its size, the gap in r²SCAN+rVV10 is typically 20 to 40% too narrow, by our tests, and can be under half the real one."]}, "run_times": {"this_property": ["Our DFT code, r²SCAN+rVV10 single point with Bader charges (12 atoms, 100 k-points): 9 s on 16 vCPUs (AMD EPYC)."]}}